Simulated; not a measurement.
{"formula": "CdNiPt2O6", "space_group": "Cmmm", "property": "electric field gradients and quadrupole couplings", "method": {"name": "r²SCAN+U (U = 2.4 eV on Ni)", "program": "our DFT code", "known_error": "In our tests on 74 crystals, none a known magnet or with a U, 83 quadrupole couplings lay typically 10% from the measured ones, but small ones can be far off, and in four salts with nearly degenerate d orbitals Fe's Mössbauer splittings were mostly 1.6 to 3 times too large."}, "notes": ["The gradients are for atoms at rest. Vzz is the tensor's principal value of largest size. A coupling is the size of eQVzz/h, for the isotope's tabulated quadrupole moment Q (Stone, IAEA, INDC(NDS)-0833, 2021). A site's number counts its element's sites in the structure's order.", "Spin–orbit coupling is left out, which can move the gradients at and beside Pt. In our tests it moved some heavy elements' by next to nothing, and Bi's in Bi₂Se₃ by over half.", "The gradient at Ni is less sure than the known error says. In our repeats of gradients over 0.3 × 10²¹ V/m² that passed our other checks, our DFT code's and VASP's sizes differed by over a quarter at 17 of 48 sites of Ni and 12 of 44 of Ir, against 4% of all others.", "The remaining notes are on the crystal's structure and ground state.", "In a compound of low-spin Fe, Co or Ni without moments, the gap in r²SCAN+U can be too wide as well as too narrow."], "structure": {"cell": {"a": 7.088, "b": 9.997, "c": 3.158}, "sites": [["Cd", "2a", 0, 0, 0], ["Ni", "2b", 0.5, 0, 0], ["Pt", "4f", 0.25, 0.25, 0.5], ["O", "4j", 0, 0.1594, 0.5], ["O", "8p", 0.1942, 0.3725, 0]], "relaxed_in": "r²SCAN+U (U = 2.4 eV on Ni)", "starting_structure": "a calculated one, made by putting other elements into a structure from the Materials Project or the Crystallography Open Database and relaxing it with the learned potential PET-OMat"}, "values": {"sites": {"Cd": {"Vzz_1e21_V_per_m2": 11.8, "asymmetry": 0.77}, "Ni": {"Vzz_1e21_V_per_m2": -20.7, "asymmetry": 0.02, "isotope": "61Ni", "quadrupole_coupling_size_MHz": 81.0, "highest_NQR_line_MHz": 40.5}, "Pt": {"Vzz_1e21_V_per_m2": null}, "O1": {"Vzz_1e21_V_per_m2": -13.2, "asymmetry": 0.67, "Vzz_axis": "along c", "isotope": "17O", "quadrupole_coupling_size_MHz": 8.15, "highest_NQR_line_MHz": 2.28}, "O2": {"Vzz_1e21_V_per_m2": -12.9, "asymmetry": 0.26, "Vzz_axis": "at 71° to its shortest bond (to Ni)", "isotope": "17O", "quadrupole_coupling_size_MHz": 8.0, "highest_NQR_line_MHz": 2.37}}}, "ground_state": {"method": "r²SCAN+U", "program": "our DFT code", "energy_above_hull_meV_per_atom": 35, "magnetic_order": "none"}, "notes_on_the_results": {"notes": ["In 10²¹ V/m², Vzz comes out as −22.5 (asymmetry 0.62) at Pt. That isn't given as a value, since it's what is left of large parts that cancel, on which our codes have disagreed.", "By Löwdin's projections, O1's p orbital along the axis of Vzz holds 1.89 electrons, and the two across it 1.58 each on average; O2's p orbital along the axis of Vzz holds 1.86 electrons, and the two across it 1.55 each on average. These counts move charge from anions to cations, so they compare only between sites with like neighbours, and to about 0.03 electron. In our tests such counts followed large changes of a gradient, but not always those of about 10%."]}, "run_times": {"this_property": ["Our DFT code, r²SCAN+U single point with electric field gradients (10 atoms, 360 k-points): 33 s on 4 vCPUs (Intel Xeon).", "Our DFT code, r²SCAN+U single point (10 atoms, 360 k-points): 48 s on 4 vCPUs (Intel Xeon).", "Together these used 5.4 vCPU-minutes."]}}